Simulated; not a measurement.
{"material": "amorphous SnO₂", "defect": "interstitial F", "method": "These results are calculated by density functional theory, in the hybrid HSE06 unless a key names another functional. The film is modelled by 6 periodic cells, with no surface, which were chosen from 8 for a low energy and a wide gap. First the learned potential PET-MAD-S 1.6 quenched them from the melt at about 60 K/ps, with springs to keep hot anions from pairing. r²SCAN then aged each by keeping whichever of over 100 local disturbances lowered it, and r²SCAN+rVV10 relaxed it to zero stress. Plain r²SCAN then relaxed its atoms once more. Each site is a random hollow of a cell. The film only relaxes about the defect, and isn't melted or annealed with it, so an impurity that was there during growth may be bonded otherwise. The search can move the defect by a bond or more, and to another place at each charge. Our plane-wave PAW DFT code relaxed each charge at fixed volume and spin, first in r²SCAN (500 eV) from distorted starts and from the neighbouring charges' structures, and then in HSE06 (450 eV) from the best of those, at the k-point (¼, ¼, ¼), with Γ too for the band edges. Spin–orbit coupling and zero-point motion are left out. Charged cells have Kumagai and Oba's correction, and vertical levels that of Gake et al., both in our own code, with the film's dielectric constants from perturbation theory in r²SCAN, at Γ in one to three of its cells.", "known_error": "In our tests, mostly on vacancies, H and main-group guests in oxides and nitrides, a site's thermodynamic level in HSE06 moved by 0.05 eV in VASP at the same structures (root mean square), by 0.2 in a cell four times as large, and by 0.2 with 60% more starts, which moved a mean of six sites by 0.1. Most hardly moved, and a few by 1 eV or more. Those starts moved HSE06's vertical levels by 0.4 eV, and formation energies in both HSE06 and r²SCAN by 0.2, apart from two sites in Si₃N₄. Where we compared them, HSE06's gaps of such cells lay from about 1.5 eV under measured ones (SiO₂ and AlN) to about 1 over (Nb₂O₅), so whether a level near an edge is in a real film's gap isn't settled.", "check_against_measurements": "In HSE06, eleven vertical levels in amorphous oxides were 0.9 eV from measured absorption, photoemission and detrapping energies (root mean square), which misses our bar of 0.6, though an absorption also has the attraction that these leave out. The error in a change was 1.2 eV, against 2.1 for predicting none. HSE06's thermodynamic levels in two silicate glasses failed against redox potentials in melts: under 80% of pairs were in order, and changes were worse than predicting none. A melt compensates each charge and these cells don't, and the errors follow the defect's charge, by about 1 eV for each unit.", "definitions": "A level is the Fermi level at which two relaxed charges are equal in energy, whatever barrier lies between them. A vertical level keeps the atoms of its first charge, and has no attraction between electron and hole. Each method's edges are its own highest filled and lowest empty levels of the same cell with nothing added. They can be tail states, and they and the film's own traps can lie on the miscoordinated atoms that a fast quench leaves. U is the level at which a charge gains an electron less that at which it loses one. It is given only at sites where every carrier is on or beside the defect, so its mean needn't be the difference of the mean levels. A carrier counts as spread if under about half of it lies in a sphere of 15 atoms' volume. So small a cell can't hold a shallow, hydrogen-like state. A state with no unpaired electron is spin-restricted. Each method has its own state of each charge, which is the lowest that it found, except that one with a spread carrier has to be 0.7 eV lower to count, and one with a carrier trapped elsewhere 0.5 eV. Charges that weren't tried can be lower, as the film itself can trap further carriers. A bond is any contact within 0.45 Å of the covalent radii's sum that no third atom bridges at over 80°. Formation energies have the Fermi level at the method's own valence edge, and exchange atoms with F₂ molecules. They leave out what the glass itself gained, where undoing the defect shows a gain. An atom's spin or share is that in its Voronoi cell.", "charges_tried": ["0", "−1"], "site": "3 of 6", "place_angstrom": [0.49, 5.3, 5.76], "the_host_cells_atoms_by_number_of_bonds_in_r2scan": {"O": {"2": 6, "3": 63, "4": 1}, "Sn": {"5": 7, "6": 26, "7": 2}}, "structure_before_relaxing_made_from_the_r2scan_host": {"lattice_angstrom": [[11.055, -0.029, 0.294], [-0.033, 10.935, 0.009], [0.3, 0.011, 10.992]], "positions_angstrom": {"O1": [2.7, 7.37, 2.91], "O2": [2.78, 3.49, 9.49], "O3": [1.18, 5.95, 7.77], "O4": [7.9, 0.56, 2.01], "O5": [6.84, 5.52, 5.98], "O6": [4.8, 1.74, 8.73], "O7": [2.61, 1.46, 0.22], "O8": [8.23, 10.65, 9.56], "O9": [5.56, 3.01, 2.91], "O10": [2.59, 2.99, 2.46], "O11": [0.61, 1.98, 4.52], "O12": [7.83, 2.96, 0.97], "O13": [1.97, 9.09, 0.44], "O14": [7.21, 7.08, 8.13], "O15": [4.06, 9.74, 4.47], "O16": [9.7, 3.33, 2.94], "O17": [9.35, 5.8, 1.51], "O18": [0.13, 1.37, 2.03], "O19": [7.12, 10.46, 4.66], "O20": [9.08, 8.6, 1.82], "O21": [4.28, 8.81, 1.6], "O22": [10.06, 2.0, 10.49], "O23": [0.79, 4.03, 0.92], "O24": [5.97, 6.22, 0.98], "O25": [1.01, 0.75, 8.56], "O26": [7.3, 2.16, 9.53], "O27": [8.16, 2.06, 5.32], "O28": [6.03, 9.34, 8.86], "O29": [4.52, 7.63, 10.32], "O30": [3.42, 7.42, 5.32], "O31": [0.66, 7.01, 1.48], "O32": [7.35, 5.45, 2.99], "O33": [8.42, 9.14, 6.77], "O34": [9.36, 4.67, 5.61], "O35": [11.0, 7.51, 10.44], "O36": [6.04, 3.33, 7.26], "O37": [6.68, 8.38, 2.82], "O38": [2.47, 0.24, 2.85], "O39": [9.8, 6.7, 7.44], "O40": [1.32, 10.71, 5.54], "O41": [7.27, 4.78, 9.84], "O42": [4.96, 6.11, 3.9], "O43": [10.12, 9.22, 8.73], "O44": [9.99, 0.81, 7.36], "O45": [6.08, 8.06, 5.68], "O46": [10.35, 4.78, 9.79], "O47": [9.61, 10.64, 4.34], "O48": [6.77, 0.32, 7.13], "O49": [5.82, 0.34, 11.05], "O50": [1.97, 8.74, 7.93], "O51": [0.37, 9.19, 2.78], "O52": [0.8, 8.02, 5.4], "O53": [0.29, 5.29, 3.59], "O54": [10.34, 10.58, 0.36], "O55": [3.63, 10.47, 9.78], "O56": [4.91, 3.15, 0.35], "O57": [4.92, 1.18, 5.28], "O58": [8.94, 3.64, 7.96], "O59": [3.32, 3.18, 4.81], "O60": [4.87, 0.6, 2.34], "O61": [3.58, 5.29, 1.36], "O62": [2.79, 1.67, 7.18], "O63": [4.0, 9.92, 7.06], "O64": [9.13, 7.14, 4.39], "O65": [0.76, 3.43, 7.0], "O66": [2.23, 6.09, 10.35], "O67": [4.82, 5.15, 9.44], "O68": [7.8, 7.72, 10.59], "O69": [3.83, 4.72, 6.84], "O70": [4.14, 7.02, 7.84], "Sn71": [6.36, 0.38, 9.14], "Sn72": [0.6, 0.09, 3.59], "Sn73": [5.4, 4.9, 2.38], "Sn74": [7.77, 3.66, 6.32], "Sn75": [5.52, 10.23, 5.81], "Sn76": [8.55, 0.24, 6.04], "Sn77": [9.24, 5.21, 3.61], "Sn78": [0.81, 7.29, 3.57], "Sn79": [3.79, 1.7, 3.6], "Sn80": [10.53, 4.81, 7.51], "Sn81": [4.91, 6.32, 6.04], "Sn82": [0.67, 3.3, 2.94], "Sn83": [11.03, 5.66, 0.33], "Sn84": [9.44, 1.77, 1.52], "Sn85": [8.13, 9.8, 3.11], "Sn86": [8.03, 7.24, 6.11], "Sn87": [2.89, 7.26, 0.87], "Sn88": [6.24, 6.55, 9.92], "Sn89": [2.47, 9.07, 5.92], "Sn90": [3.48, 10.6, 0.98], "Sn91": [10.24, 0.2, 9.46], "Sn92": [7.72, 7.06, 1.58], "Sn93": [4.29, 2.73, 6.44], "Sn94": [2.8, 3.56, 0.54], "Sn95": [4.01, 8.82, 8.76], "Sn96": [5.76, 3.44, 9.37], "Sn97": [8.09, 8.77, 8.82], "Sn98": [11.02, 8.85, 1.03], "Sn99": [0.84, 1.53, 6.55], "Sn100": [8.79, 3.51, 10.0], "Sn101": [0.28, 7.73, 8.12], "Sn102": [2.98, 5.4, 8.56], "Sn103": [2.83, 1.33, 9.2], "Sn104": [4.58, 8.09, 3.49], "Sn105": [6.19, 1.75, 1.34], "F106": [0.49, 5.3, 5.76]}}, "gap_in_hse06_ev": 2.38, "gap_in_r2scan_ev": 1.26, "levels": [{"charges": "0/−1", "above_valence_edge_in_hse06_ev": 1.25, "below_conduction_edge_in_hse06_ev": 1.13, "above_valence_edge_in_r2scan_ev": 0.5, "notes_on_hse06": ["Here the spin changes on the atoms beside the F, and hardly on the F itself."]}], "vertical_levels": [{"from_charge": "0", "to_charge": "−1", "above_valence_edge_in_hse06_ev": 3.16, "below_conduction_edge_in_hse06_ev": -0.78, "notes_on_hse06": ["Here it lies within the conduction band."]}], "states_in_hse06": [{"charge": "0", "unpaired_electrons": 1, "carriers": "on or beside the defect", "lowest_of_the_charges_tried_at_fermi_levels": "below 1.25 eV", "formation_energy_in_hse06_ev": -0.71, "formation_energy_in_r2scan_ev": -1.06, "bonds_of_the_added_F": "Sn at 2.00, Sn at 2.38 Å", "atoms_with_most_spin": [{"atom": "O30", "spin": 0.68, "from_the_added_atom_angstrom": 2.8, "bonds": "Sn at 2.03, Sn at 2.06 Å"}, {"atom": "O70", "spin": 0.3, "from_the_added_atom_angstrom": 4.2, "bonds": "Sn at 2.05, Sn at 2.13, Sn at 2.16 Å"}], "other_minima": [{"uncorrected_energy_over_this_in_hse06_ev": 0.18, "unpaired_electrons": 1}], "unpaired_electrons_tried_in_either_method": [1], "starts": {"HSE06": 2, "r²SCAN": 12}, "largest_force_ev_per_angstrom": 0.039, "relaxed_positions_of_atoms_that_moved_over_0.15_angstrom": {"O3": [1.12, 5.89, 7.98], "O12": [7.83, 2.88, 0.83], "O15": [4.04, 9.47, 4.55], "O16": [9.65, 3.29, 2.8], "O26": [7.35, 2.22, 9.32], "O30": [3.22, 7.19, 5.8], "O34": [9.4, 4.54, 5.44], "O46": [10.3, 4.84, 10.01], "O52": [0.81, 8.22, 5.22], "O53": [0.19, 5.25, 3.2], "O57": [4.8, 1.04, 5.26], "O58": [9.06, 3.89, 7.89], "O59": [3.6, 3.28, 4.74], "O65": [0.69, 3.34, 7.15], "Sn78": [0.88, 7.14, 3.6], "Sn80": [10.73, 4.89, 7.05], "Sn101": [0.23, 7.66, 8.26], "Sn104": [4.71, 8.12, 3.31], "F106": [0.99, 5.6, 5.41]}}, {"charge": "−1", "unpaired_electrons": 0, "lowest_of_the_charges_tried_at_fermi_levels": "above 1.25 eV", "formation_energy_in_hse06_ev": 0.55, "formation_energy_in_r2scan_ev": -0.56, "correction_included_in_hse06_ev": 0.06, "bonds_of_the_added_F": "Sn at 2.02, Sn at 2.36 Å", "unpaired_electrons_tried_in_either_method": [0], "starts": {"HSE06": 1, "r²SCAN": 10}, "largest_force_ev_per_angstrom": 0.041, "relaxed_positions_of_atoms_that_moved_over_0.15_angstrom": {"O3": [1.14, 5.89, 7.98], "O12": [7.82, 2.87, 0.83], "O16": [9.65, 3.29, 2.8], "O26": [7.37, 2.21, 9.31], "O34": [9.38, 4.58, 5.45], "O46": [10.31, 4.82, 10.0], "O52": [0.79, 8.23, 5.24], "O53": [0.19, 5.24, 3.22], "O58": [9.06, 3.89, 7.88], "O65": [0.7, 3.34, 7.13], "Sn78": [0.87, 7.14, 3.62], "Sn80": [10.73, 4.89, 7.05], "F106": [1.02, 5.63, 5.43]}}]}